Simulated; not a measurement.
{"formula": "Rb2MoSe4", "space_group": "Pnma", "property": "spin–orbit splittings at the band edges", "method": {"name": "r²SCAN with spin–orbit coupling", "program": "dft", "known_error": "In our tests on 11 semiconductors with no atom heavier than tellurium, r²SCAN's split-off energies were typically 5% under the measured ones (in Carrier and Wei, arXiv:cond-mat/0403409), while its gaps are usually too narrow, and its spin splittings have had only one test against measurement (Sakano et al., arXiv:1205.3005)."}, "notes": ["The bands, and so the gap, were made self-consistent with spin–orbit coupling, with no atom moved.", "The crystal has an inversion, which with time reversal keeps every level twofold, so no band's spins are split.", "The remaining notes are on the crystal's structure and ground state.", "The gap in r²SCAN+rVV10 is typically 20 to 30% too narrow, by our tests."], "values": {"r²SCAN_gap_without_the_coupling_eV": 1.15, "r²SCAN_gap_with_the_coupling_eV": 1.13, "valence_top_at": "Γ", "conduction_bottom_at": "Γ", "valence_spin_splitting_meV": 0, "valence_spin_splitting_coefficient_α_eV_Å": 0, "conduction_spin_splitting_meV": 0, "conduction_spin_splitting_coefficient_α_eV_Å": 0}, "structure": {"cell": {"a": 9.979, "b": 7.208, "c": 12.709}, "sites": [["Rb", "4c", 0.0454, 0.25, 0.1583], ["Rb", "4c", 0.3393, 0.25, 0.889], ["Mo", "4c", 0.249, 0.25, 0.5732], ["Se", "4c", 0.2133, 0.25, 0.3934], ["Se", "4c", 0.477, 0.25, 0.6131], ["Se", "8d", 0.1477, 0.5074, 0.6454]], "relaxed_in": "r²SCAN+rVV10", "starting_structure": "a calculated one from the Materials Project"}, "ground_state": {"method": "r²SCAN+rVV10", "program": "dft", "energy_above_hull_meV_per_atom": 0, "magnetic_order": "none"}, "notes_on_the_results": {"notes": ["Without the coupling, neither edge is a threefold level that lies clear of the other bands, so no split-off energy is given."]}, "run_times": {"this_property": ["r²SCAN single point (28 atoms, 12 k-points): 27 s on 4 vCPUs (AMD EPYC).", "r²SCAN single point (28 atoms, 54 k-points): 19 s on 16 vCPUs (AMD EPYC).", "r²SCAN single point with band energies (28 atoms, 12 k-points, bands at 47 k-points): 31 s on 16 vCPUs (AMD EPYC).", "r²SCAN single point with band energies (28 atoms, 12 k-points, bands at 4 k-points): 25 s on 4 vCPUs (AMD EPYC).", "r²SCAN+SOC single point with band energies (28 atoms, 12 k-points, with a search for the band edges over many further k-points): 41 s on 16 vCPUs (AMD EPYC).", "Together these used 28 vCPU-minutes."]}}